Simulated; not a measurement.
{"formula": "Rb2PtTeS", "space_group": "Imm2", "property": "spin–orbit splittings at the band edges", "method": {"name": "r²SCAN with spin–orbit coupling", "program": "dft", "known_error": "In our tests on 11 semiconductors with no atom heavier than tellurium, r²SCAN's split-off energies were typically 5% under the measured ones (in Carrier and Wei, arXiv:cond-mat/0403409), while its gaps are usually too narrow, and its spin splittings have had only one test against measurement (Sakano et al., arXiv:1205.3005)."}, "notes": ["The bands, and so the gap, were made self-consistent with spin–orbit coupling, with no atom moved.", "Coordinates of k are in the reciprocal axes of the conventional cell.", "The remaining notes are on the crystal's structure and ground state.", "The gap in r²SCAN+rVV10 is typically 20 to 30% too narrow, by our tests.", "With spin–orbit coupling a gap in r²SCAN+rVV10 is usually too narrow, so it needn't be nearer the real one than the gap without."], "structure": {"cell": {"a": 3.804, "b": 10.296, "c": 7.684}, "sites": [["Rb", "4d", 0, 0.1927, 0], ["Pt", "2a", 0, 0, 0.4509], ["Te", "2b", 0, 0.5, 0.184], ["S", "2b", 0, 0.5, 0.7564]], "relaxed_in": "r²SCAN+rVV10", "starting_structure": "a calculated one from the Open Quantum Materials Database"}, "values": {"r²SCAN_gap_without_the_coupling_eV": 1.27, "r²SCAN_gap_with_the_coupling_eV": 1.17, "valence_top_at": "near k = (0.47, 0, 0)", "conduction_bottom_at": "near k = (0.26, 0, 0.51)", "valence_spin_splitting_meV": 10, "conduction_spin_splitting_meV": 150}, "ground_state": {"method": "r²SCAN+rVV10", "program": "dft", "energy_above_hull_meV_per_atom": 42, "magnetic_order": "none"}, "notes_on_the_results": {"notes": ["Without the coupling, neither edge is a threefold level that lies clear of the other bands, so no split-off energy is given.", "Spins at the valence edge: the band's two branches lie 10 meV apart, with their spins along [0 1 0]. The edge is a valley away from the k-points at which time reversal makes them meet, so it has no linear coefficient. Of such points the band comes nearest to the edge at the zone-boundary point k = (0.5, 0.5, 0), 17 meV lower, near which its branches part by 2αk, with α of 0.14 eV Å along [0 0 1], 0.07 roughly along [1 0 0], and next to nothing at right angles to both.", "Spins at the conduction edge: the band's two branches lie 146 meV apart, with their spins along [0 1 0]. The edge is a valley away from the k-points at which time reversal makes them meet, so it has no linear coefficient."]}, "run_times": {"this_property": ["r²SCAN single point, 2 runs (5 atoms): 9 s (72 k-points) and 20 s (288 k-points) on 4 vCPUs (Intel Xeon).", "r²SCAN single point with band energies, 4 runs (5 atoms, 72 k-points): from 10 s (bands at 15 k-points) to 21 s (bands at 78 k-points) on 4 vCPUs (Intel Xeon), summing to 60 s.", "r²SCAN+SOC single point with band energies (5 atoms, 72 k-points, with a search for the band edges over many further k-points): 18 s on 16 vCPUs (Intel Xeon).", "Together these used 11 vCPU-minutes."]}}